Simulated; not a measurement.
{"formula": "CeCl2F4", "space_group": "P2/m", "property": "band gap", "method": {"name": "HSE06, without phonons or spin–orbit coupling", "program": "dft", "known_error": "In our three tests on gaps that end in an empty f level, HSE06 without spin–orbit coupling lay 0 to 1.1 eV above the measured optical gap."}, "notes": ["Coordinates of k are in the reciprocal axes of the conventional cell.", "The remaining notes are on the crystal's structure and ground state.", "r²SCAN leaves the 4f electron of trivalent Ce at the Fermi level, which can make an insulator a metal. A partly filled 4f shell has several states in r²SCAN, and a calculation can end in one that is up to 0.1 eV per atom above the lowest.", "Without a U, r²SCAN+rVV10 can turn an insulating oxide or halide with moments into a metal.", "r²SCAN+rVV10 can give a metal moments that are too large, or that the real one lacks, and can choose the wrong order."], "caution": "Some of these results are doubtful; see the notes after them.", "structure": {"cell": {"a": 3.853, "b": 3.808, "c": 9.533, "beta": 98.68}, "sites": [["Ce", "1a", 0, 0, 0], ["Cl", "2m", 0.1359, 0, 0.5973], ["F", "2m", 0.4531, 0, 0.8701], ["F", "2n", 0.0474, 0.5, 0.1304]], "relaxed_in": "r²SCAN+rVV10", "starting_structure": "a calculated one from the Alexandria database"}, "values": {"band_gap_eV": 0.5, "gap_type": "direct", "valence_top_at": "zone-boundary point k = (0.5, 0, −0.5)", "conduction_bottom_at": "zone-boundary point k = (0.5, 0, −0.5)", "least_direct_gap_eV": 0.5}, "ground_state": {"method": "r²SCAN+rVV10", "program": "dft", "energy_above_hull_meV_per_atom": 75, "band_gap_eV": 0.0, "magnetic_order": "ferrimagnetic", "kind_of_order_is_decided_in_this_method": false}, "notes_on_the_results": {"notes": ["HSE06 loses the moments that r²SCAN+rVV10 has, so its result is for a state without any.", "The conduction bands are as low at the zone-boundary point k = (0, 0.5, 0), to within 0.01 eV.", "The structure was relaxed as a metal's, since r²SCAN+rVV10 leaves it no gap.", "The remaining notes are on the crystal's structure and ground state.", "The crystal's relaxation began in space group P-1 with 7 atoms in the primitive cell, and ended within 0.03 Å of the higher symmetry of space group P2/m.", "The magnetic order is undecided, since the lowest states are too close to rank with confidence."]}, "run_times": {"this_property": ["HSE06 single point with band energies, 2 runs (7 atoms, 112 k-points, spin-polarised): 3.0 min (bands at 5 k-points) and 3.0 min (bands at 6 k-points) on 16 vCPUs (Intel Xeon).", "PBEsol+U single point (7 atoms, 24 k-points, spin-polarised): 13 s on 4 vCPUs (Intel Xeon).", "HSE06 single point (7 atoms, 112 k-points, spin-polarised): 1.8 min on 16 vCPUs (Intel Xeon).", "Together these used 2.1 vCPU-hours."]}}